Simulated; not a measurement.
{"formula": "Sc6AsS5", "space_group": "C2/m", "property": "vacancy", "of": {"defect": "S vacancy", "site": ["S", "4h", 0, 0.1662, 0.5], "charge": 0}, "method": {"name": "r²SCAN supercell, relaxed in a fixed cell", "program": "dft", "known_error": "In 25 pure metals the vacancy's energy was 0.3 eV from the measured one on average and up to 1.1 eV off; no alloy or metallic compound was checked, and of magnetic compounds only two oxides, whose O vacancies were 0.3 and 0.9 eV too high."}, "notes": ["It is in a supercell of 48 atoms that repeats every 9.8 Å.", "In the compound the chemical potential of S is at most its element's, and wherever it is lower, the vacancy costs less by as much.", "An element's sites are numbered in the order in which the structure lists them."], "values": {"formation_energy_with_its_atom_put_in_its_element_eV": 4.3, "the_same_with_no_atom_moved_eV": 4.4, "element_as": "orthorhombic S₈ (space group Fddd)", "change_of_net_moment_muB": 0.0}, "structure": {"cell": {"a": 6.437, "b": 11.146, "c": 6.441, "beta": 109.44}, "sites": [["Sc", "4i", 0.2518, 0, 0.7469], ["Sc", "8j", 0.2474, 0.3325, 0.747], ["As", "2a", 0, 0, 0], ["S", "2d", 0, 0.5, 0.5], ["S", "4g", 0, 0.333, 0], ["S", "4h", 0, 0.1662, 0.5]], "relaxed_in": "r²SCAN", "starting_structure": "a calculated one from the Alexandria database"}, "ground_state": {"method": "r²SCAN", "program": "dft", "energy_above_hull_meV_per_atom": 12, "magnetic_order": "none"}, "notes_on_the_results": {"notes": ["Of the sites that DFT relaxed, the cheapest is S3.", "Relaxing moves the nearest atoms: 6 Sc by 0.05 Å outwards on average.", "A learned potential (PET-OMat) gave DFT its first guesses, and found no other low minimum by pushing the atoms around this vacancy. Also relaxed: S1, 0.02 eV higher (its largest move is Sc's 0.06 Å); S2, 0.03 eV higher (its largest move is Sc's 0.06 Å)."]}, "run_times": {"this_property": ["The learned potential PET-OMat, relaxations of a supercell with a vacancy (47 atoms, 3 defect positions): 35 s on 16 vCPUs (AMD EPYC).", "r²SCAN relaxation in a fixed cell, 4 runs (24 k-points, 4 steps): from 25 s (48 atoms) to 33 s (47 atoms) on 16 vCPUs (AMD EPYC), summing to 1.9 min.", "r²SCAN single point, 13 runs: from 16 s (47 atoms, 24 k-points) to 99 s (47 atoms, 180 k-points) on 16 vCPUs (AMD EPYC), summing to 11 min.", "r²SCAN single point (12 atoms, 96 k-points): 14 s on 4 vCPUs (AMD EPYC).", "Together these used 3.5 vCPU-hours.", "Its runs, timed or not, include those on the perfect crystal, but not any shared ones behind its element's energy."]}}